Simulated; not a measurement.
{"formula": "Ca6RuO8", "space_group": "Fm-3m", "property": "electronic permittivity and Born charges", "method": {"name": "HSE06 perturbation theory, with the ions held, on the structure from r²SCAN, in its magnetic order and averaged over that order's domains", "program": "dft", "known_error": "In our tests of HSE06 on 15 magnetic insulators, beside four in which it gave no value or didn't finish, the electronic permittivity was typically 6% from the measured one, and no crystal's mean error was much over 10%, except in two compounds of Eu, whose values were 20 and 51% too high, but no tested crystal had a moment on a 4d or 5d metal."}, "notes": ["The indices and the reflectance, at normal incidence, hold well below the gap and above the vibrations, and the polarisability is by Clausius and Mossotti's relation.", "Tensors have x along a and y in the plane of a and b, and a Born tensor is that of the atom at its site's listed position, with a row for each direction of the field. An element's sites are numbered in the structure's order.", "The structure's stability wasn't tested in HSE06.", "The remaining notes are on the crystal's structure and ground state.", "r²SCAN can choose the wrong magnetic order, or give one to a crystal that really has none."], "caution": "Some of these results are doubtful; see the notes after them.", "values": {"electronic_permittivity": 3.52, "refractive_index": 1.88, "principal_refractive_indices": [1.877, 1.877, 1.877], "birefringence": 0.0, "reflectance_below_the_gap": 0.093, "electronic_polarisability_Å3_per_formula_unit": 22.9, "electronic_permittivity_tensor": [[3.52, 0, 0], [0, 3.52, 0], [0, 0, 3.52]], "born_charges_e": [{"site": "Ca", "mean": 2.33, "tensor": [[2.37, 0, 0], [0, 2.31, 0.93], [0, 0.93, 2.31]]}, {"site": "Ru", "mean": 3.39}, {"site": "O1", "mean": -2.24}, {"site": "O2", "mean": -2.14, "tensor": [[-2.76, 0, 0], [0, -1.83, 0], [0, 0, -1.83]]}]}, "structure": {"cell": {"a": 9.432}, "sites": [["Ca", "24d", 0, 0.25, 0.25], ["Ru", "4a", 0, 0, 0], ["O", "8c", 0.25, 0.25, 0.25], ["O", "24e", 0.2182, 0, 0]], "relaxed_in": "r²SCAN", "starting_structure": "a calculated one, made by putting other elements into a structure from the Materials Project or the Crystallography Open Database and relaxing it with the learned potential PET-OMat"}, "ground_state": {"method": "r²SCAN", "program": "dft", "energy_above_hull_meV_per_atom": 10, "magnetic_order": "antiferromagnetic"}, "notes_on_the_results": {"notes": ["Where the gap without exact exchange is narrow or closed, as it is here, HSE06's electronic permittivity can be far off.", "The remaining notes are on the crystal's structure and ground state.", "In its magnetic order, a distortion strains the crystal by up to 0.5% and shifts atoms by up to 0.05 Å, which is averaged out in the structure that is given.", "Without a U, the gap in r²SCAN of a compound with moments on an open d shell can be several times too narrow.", "The ground state leaves out spin–orbit coupling, which is strong on Ru, and can change or remove the moments, and with them the order and any gap."]}, "run_times": {"this_property": ["HSE06 single point (30 atoms, 36 k-points, spin-polarised): 4.9 min on 16 vCPUs (AMD EPYC).", "HSE06 DFPT permittivity and Born charges with their ground state (30 atoms, 36 k-points, spin-polarised): 5.2 h on 16 vCPUs (AMD EPYC).", "Together these used 85 vCPU-hours."]}}